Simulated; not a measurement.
{"formula": "ZrTiO4", "space_group": "Cmmm", "property": "band gap", "method": {"name": "HSE06, without phonons or spin–orbit coupling, but for the values that name the coupling", "program": "dft", "known_error": "In our tests on 25 oxides of early transition metals to which it gave 2 to 4 eV, HSE06 missed the measured gap, mostly an edge of absorption, by 0.4 eV on average, and was usually too wide."}, "notes": ["Coordinates of k are in the reciprocal axes of the conventional cell."], "structure": {"cell": {"a": 6.648, "b": 6.724, "c": 3.119}, "sites": [["Zr", "2a", 0, 0, 0], ["Ti", "2c", 0.5, 0, 0.5], ["O", "4h", 0.2059, 0, 0.5], ["O", "4i", 0, 0.3143, 0]], "relaxed_in": "r²SCAN", "starting_structure": "a calculated one from the Alexandria database"}, "values": {"band_gap_eV": 3.68, "gap_type": "indirect", "valence_top_at": "Γ", "conduction_bottom_at": "zone-boundary point k = (0.5, 0.5, 0.5)", "least_direct_gap_eV": 3.88, "least_direct_gap_at": "Γ", "band_gap_with_spin_orbit_eV": 3.68}, "measured": ["Measured on ZrTiO4 (alloy, Pbcn): band gap 3.65 eV (diffuse reflectance at room temperature)."], "ground_state": {"method": "r²SCAN", "program": "dft", "energy_above_hull_meV_per_atom": 79, "band_gap_eV": 2.51, "magnetic_order": "none"}, "notes_on_the_results": {"notes": ["Spin–orbit coupling doesn't change the gap in r²SCAN on this structure, and so is taken not to change HSE06's.", "The remaining notes are on the crystal's structure and ground state.", "Another structure of this formula, one from Alexandria in space group P2/c, lies 74 meV per atom below the crystal."]}, "run_times": {"this_property": ["HSE06 single point with band energies (6 atoms, 128 k-points, bands at 1 k-point): 7 s on 16 vCPUs (AMD EPYC).", "r²SCAN+SOC single point with band energies (6 atoms, 128 k-points, with a search for the band edges over many further k-points): 8 s on 16 vCPUs (AMD EPYC).", "Together these used 4.0 vCPU-minutes.", "Of these, the runs added for a study of the band edges with spin–orbit coupling (methods run: r²SCAN+SOC) used 2.1 vCPU-minutes.", "A calculation may also rest on runs that weren't added for it."]}}